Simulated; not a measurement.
{"formula": "CsNaHgTe2", "space_group": "I-4m2", "property": "electric field gradients and quadrupole couplings", "method": {"name": "r²SCAN+rVV10", "program": "dft", "known_error": "These runs use's own PAW data, which differ from the ground state's."}, "notes": ["The gradients are for atoms at rest. Vzz is the tensor's principal value of largest size. A coupling is the size of eQVzz/h, for the isotope's tabulated quadrupole moment Q (Stone, IAEA, INDC(NDS)-0833, 2021).", "Spin–orbit coupling is left out, which can move the gradients at and beside Hg and Te. In our tests it moved some heavy elements' by next to nothing, and Bi's in Bi₂Se₃ by over half.", "We haven't compared a gradient at Hg with measurement, so the known error doesn't cover it.", "The remaining notes are on the crystal's structure and ground state.", "Without spin–orbit coupling, a narrow gap in r²SCAN+rVV10 of a compound of Sb, Te, Hg or Tl can be too wide as well as too narrow.", "With spin–orbit coupling a gap in r²SCAN+rVV10 is usually too narrow, so it needn't be nearer the real one than the gap without."], "structure": {"cell": {"a": 4.761, "c": 15.556}, "sites": [["Cs", "2a", 0, 0, 0], ["Na", "2c", 0, 0.5, 0.25], ["Hg", "2d", 0, 0.5, 0.75], ["Te", "4e", 0, 0, 0.3633]], "relaxed_in": "r²SCAN+rVV10", "starting_structure": "a guess, made by putting other elements into a known structure and scaling its cell"}, "values": {"sites": {"Cs": {"Vzz_1e21_V_per_m2": 0.22, "asymmetry": 0.0, "isotope": "133Cs", "quadrupole_coupling_size_MHz": 0.018, "highest_NQR_line_MHz": 0.004}, "Na": {"Vzz_1e21_V_per_m2": -0.25, "asymmetry": 0.0, "isotope": "23Na", "quadrupole_coupling_size_MHz": 0.636, "highest_NQR_line_MHz": 0.318}, "Hg": {"Vzz_1e21_V_per_m2": 1.84, "asymmetry": 0.0, "Vzz_axis": "along c", "isotope": "201Hg", "quadrupole_coupling_size_MHz": 17.3, "highest_NQR_line_MHz": 8.63}, "Te": {"Vzz_1e21_V_per_m2": -38.0, "asymmetry": 0.65}}}, "ground_state": {"method": "r²SCAN+rVV10", "program": "dft", "energy_above_hull_meV_per_atom": 0, "magnetic_order": "none"}, "run_times": {"this_property": ["r²SCAN+rVV10 single point with electric field gradients (5 atoms, 243 k-points): 17 s on 4 vCPUs (Intel Xeon)."]}}